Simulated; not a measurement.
{"formula": "V2O5", "space_group": "Pmmn", "property": "point defect", "of": {"defect": "Mo on V's site"}, "method": {"name": "HSE06 supercell at one k-point, with the atoms held where r²SCAN+rVV10 left them after a search in PBEsol, and corrected for its size", "program": "VASP 6.6.1, with our DFT code for the band gap and the permittivities, and pydefect 0.10.1 for the correction", "known_error": "Twenty donors' levels were 0.13 eV from measured ones on average, but the eight deeper than 0.1 eV were 0.3 off and the worst 1.2."}, "notes": ["Charges from +1 to −1 were calculated, in a supercell of 112 atoms whose images lie 11.0 Å apart. There, at one mean-value k-point, away from Γ, VASP relaxed eight defect structures with PBEsol, and then, with r²SCAN+rVV10, the best at each charge that the defect held. A relaxation stops, often at its first step in the second functional, once it is predicted to gain under 4 meV more in the first or 8 meV in the second, and that gain is counted. One that runs out of steps may have up to 50 meV left. The size correction (after Kumagai and Oba) uses a static permittivity of 5 to 27 by axis.", "Only the nearest neighbours are listed, so longer bonds may be left out.", "In such a compound of V, HSE06's gap may be too wide as well as too narrow, and the levels' depths err with it.", "The remaining notes are on the crystal's structure and ground state.", "A real form can lie above another if it is made at high pressure or temperature. DFT can also misrank two forms, as r²SCAN puts rutile above anatase, and hcp Co above bcc.", "In our tests on thirteen oxides of pentavalent V, the gap in r²SCAN was from 13% narrower than the measured one to 30% wider, and more often wider."], "caution": "Some of these results are doubtful; see the notes after them.", "structure": {"origin_choice": 2, "cell": {"a": 3.535, "b": 11.564, "c": 4.222}, "sites": [["V", "4e", 0.25, 0.1018, 0.1118], ["O", "2a", 0.25, 0.25, 1.0064], ["O", "4e", 0.25, 0.1032, 0.4852], ["O", "4e", 0.25, 0.5687, 0.9962]], "relaxed_in": "r²SCAN+rVV10", "starting_structure": "a measured one from the Crystallography Open Database"}, "values": {"host_band_gap_eV": 3.26, "stable_charges": [1, 0], "further_charges_may_be_stable": true, "transition_levels": [{"charges": "+1/0", "above_valence_band_eV": 2.41, "below_conduction_band_eV": 0.85}]}, "ground_state": {"method": "r²SCAN+rVV10", "program": "our DFT code", "energy_above_hull_meV_per_atom": 13, "magnetic_order": "none"}, "notes_on_the_results": {"notes": ["VASP then ran HSE06 on three of the defect's structures and on the perfect cell, with the atoms held. Those are the states that were stable in r²SCAN or might become so, and the hybrid hasn't tested any other charge. The valence-band top is the perfect cell's highest level, moved by r²SCAN's step from its k-point to the true top, and the gap of 3.3 eV is HSE06's by our DFT code.", "As the Fermi level rises through the gap, the defect's charge goes from +1 to 0. (+1/0) lies 2.41 eV above the valence-band top and 0.85 eV below the conduction-band bottom. No negative state was found to be stable in the gap (but no starting structure put a second electron into the first one's distortion).", "Counting from the valence-band top, the study from r²SCAN+rVV10's energies, in the same gap, has (+1/0) at 2.67 eV. That study's energy at a charge of 0 isn't plain r²SCAN's, whose self-interaction tends to spread a carrier. The trapped electron's energy is taken from its orbital, as calculated in the same structure without that carrier.", "At a charge of +1, it has 4 O at 1.67 to 1.89 Å, where V had 4 O at 1.58 to 1.87 Å. At a charge of 0, with one unpaired electron and 66% of the atoms' spin on one V, it has 4 O at 1.67 to 1.91 Å, where V had 4 O at 1.58 to 1.87 Å.", "At a charge of 0, HSE06 leaves a force of 1.7 eV/Å, net of any in the perfect cell, on an atom, so that state might gain up to some tenths of an eV by relaxing. With self-interaction taken out, the study in r²SCAN traps an electron 0.59 eV from the conduction-band bottom, at a charge of 0. Methods can differ by half an eV or more on such a carrier, even on one structure.", "Where Mo has a partly filled d or f shell, its levels are less sure, since its structures and spins are r²SCAN's, and a hybrid too can misplace such a shell. At a charge of −1 the extra electrons spread widely from each of the search's usual starting structures that settled in PBEsol, whose conduction band lies too low. So four distorted starting structures were relaxed again at a k-point where that band lies 0.09 eV higher. None gave a settled structure with those electrons localised in the gap. A DX centre isn't ruled out.", "The remaining notes are on the crystal's structure and ground state.", "The crystal lies 13 meV per atom above another structure of this formula, one from our own calculations in space group P4/n."]}, "run_times": {"this_property": ["Our DFT code, r²SCAN single point, 2 runs (14 atoms): 7 s (48 k-points) and 10 s (224 k-points) on 4 vCPUs.", "Our DFT code, r²SCAN single point with band energies (14 atoms, 48 k-points, bands at 97 k-points): 6 s on 16 vCPUs (AMD EPYC).", "Our DFT code, r²SCAN single point with band energies, 3 runs (14 atoms): from 6 s (48 k-points, bands at 8 k-points) to 9 s (48 k-points, bands at 31 k-points) on 4 vCPUs (Intel Xeon), summing to 23 s.", "Our DFT code, HSE06 single point with band energies (14 atoms, 64 k-points, bands at 3 k-points): 33 s on 16 vCPUs (AMD EPYC).", "Our DFT code, r²SCAN DFPT Γ-point phonons, permittivity and Born charges with their ground state (14 atoms, 100 k-points, further k-points of its own for the field's response): 23 s on 16 vCPUs (AMD EPYC).", "pydefect, finite-size charge corrections, 14 runs: 3 to 6 s each on 4 vCPUs (AMD EPYC), summing to 50 s.", "Its runs, timed or not, include those on the perfect crystal, and the semilocal search for the defect's structures."]}}